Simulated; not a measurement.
{"formula": "MgCdTe2", "space_group": "R3m", "property": "a calculation that gave no result", "of": {"calculation": "a search for hops in a learned potential", "settings": {"ion": "Te", "by": "interstitial"}}, "method": {"name": "a search for hops in a learned potential, for the crystal as relaxed in r²SCAN+rVV10", "program": "UPET 0.3.1, and the DFT code"}, "notes": ["The remaining notes are on the crystal's structure and ground state.", "The gap in r²SCAN+rVV10 is typically 20 to 30% too narrow, by our tests.", "With spin–orbit coupling a gap in r²SCAN+rVV10 is usually too narrow, so it needn't be nearer the real one than the gap without."], "structure": {"cell": {"a": 4.585, "c": 22.399}, "sites": [["Mg", "3a", 0, 0, 0], ["Cd", "3a", 0, 0, 0.4986], ["Te", "3a", 0, 0, 0.3725], ["Te", "3a", 0, 0, 0.8755]], "relaxed_in": "r²SCAN+rVV10", "starting_structure": "a calculated one from the Alexandria database"}, "ground_state": {"method": "r²SCAN+rVV10", "program": "dft", "energy_above_hull_meV_per_atom": 2, "magnetic_order": "none"}, "notes_on_the_results": {"notes": ["No barrier is given for interstitial Te, since the learned potential PET-MAD lets the extra Te bond to another, as a neutral atom would and an ion wouldn't, so it may have missed the ion's own hops. So DFT had no sound path to calculate. The search ran in the learned potential PET-MAD, in a supercell of 64 atoms that repeats every 13.0 Å, with the crystal's lattice held. The interstitial and its saddles were then relaxed again in a cell of 256 atoms (22.4 Å), whose energies are given. The potential has no notion of charge. The interstitial can rest in several forms. Form A is a pair of Te atoms 2.79 Å apart that share one Te1 site. Form B, which is 0.11 eV higher, is a pair of Te atoms 2.78 Å apart that share one Te1 site. Form C, which is 0.26 eV higher, is a pair of Te atoms 2.79 Å apart that share one Te2 site. Form D, which is 0.37 eV higher, is a pair of Te atoms 2.79 Å apart that share one Te2 site. Energies are counted from the interstitial's lowest form. The interstitial's lowest hops are one from form A to form D, in which 3 atoms move together, by 1.98, 1.58 and 1.43 Å, with its saddle at 0.44 eV; one from form A to form B, in which 2 atoms move together, by 1.94 and 0.82 Å, at 0.45 eV; one from form C to form C, in which 3 atoms move together, by 1.80, 1.45 and 1.44 Å, at 0.47 eV; one from form A to form A, in which 2 atoms move together, by 1.93 and 0.92 Å, at 0.49 eV; one from form B to form B, in which 3 atoms move together, by 1.80, 1.46 and 1.44 Å, at 0.50 eV. Of 40 candidate hops, 20 were followed to a saddle, and 10 of those proved to be several hops in a row. As the potential relaxes them, without DFT, the hops that it followed to a saddle cross the crystal along a, or along a like direction in a separate row at 0.47 eV. That figure doesn't count as a value. Every barrier, place, length and energy here, but the perfect crystal's, comes from structures that the learned potential relaxed and DFT didn't. In the supercell the potential has 0.51 eV for the saddle that limits its own easiest path, and on the same structures, with no atom moved, a second potential, PET-OMat, has 0.42 eV."]}, "run_times": {"this_calculation": ["The learned potential PET-MAD, relaxations and nudged elastic bands for an interstitial's hops, then single points of the smaller cell in PET-OMat (65 atoms, at least 20 paths, minima and saddles relaxed again with 257 atoms): 47 min on 16 vCPUs (AMD EPYC)."]}}